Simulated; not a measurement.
{"formula": "SrZrPt", "space_group": "P4/nmm", "property": "optical response and colour of a metal", "method": {"name": "r²SCAN", "program": "dft", "known_error": "In our tests on 21 metals, its reflectance near 633 nm missed the measured one by 4 percentage points in the median, but by 19 to 28 in copper, TiN and AuAl₂, and in an earlier test by 38 in VN."}, "notes": ["The spectrum is that of independent particles, without local fields or spin–orbit coupling. The free electrons' damping isn't calculated, but taken as 0.1 eV. The transitions between bands are smeared by 0.1 eV, and their lifetimes, which would smooth peaks and dips, are left out.", "A reflectance is a flat surface's at normal incidence, and the colour is that of its mirror reflection in daylight. They and ε are means over polarisations. The film is free-standing and has that mean ε, and the sunlight is AM1.5G. The sphere is far smaller than the wavelength, and a value for a range is a mean over photon energy. The dip is the lowest clear local minimum from 390 to 750 nm, and its place is only rough.", "The lowest plasmon is taken as the first energy at which ε₁ rises through zero with an ε₂ under 2, or under 5 if that zero is sharp. The strongest peak of energy loss can lie far higher. Over 8 eV ε₁ often grazes zero, so the plasmon can be many eV wide, and another zero could have counted. Its energy hasn't been tested against measurement."], "structure": {"origin_choice": 2, "cell": {"a": 4.76, "c": 7.298}, "sites": [["Sr", "2c", 0.25, 0.25, 0.3687], ["Zr", "2a", 0.75, 0.25, 0], ["Pt", "2c", 0.25, 0.25, 0.8253]], "relaxed_in": "r²SCAN", "starting_structure": "a calculated one from the Alexandria database"}, "values": {"unscreened_plasma_energy_of_free_electrons_eV": 3.55, "least_unscreened_plasma_energy_over_polarisations_eV": 1.35, "polarisation_of_plasmon_and_onset": "across c", "lowest_plasmon_eV": 11.07, "interband_onset_eV": null, "reflectance_percent": {"450 nm": 30, "550 nm": 47, "633 nm": 54, "650 nm": 52}, "permittivity_at_633_nm": {"ε1": -0.74, "ε2": 18}, "dip_in_reflectance": {"wavelength_nm": 480, "reflectance_percent": 26}, "interband_ε2": {"0.5 eV": 24, "0.75 eV": 13, "1 eV": 9.6, "1.25 eV": 6.6, "1.5 eV": 12, "2 eV": 17, "3 eV": 8.7, "5 eV": 7.0}, "plasmonic_quality_−ε1/ε2_at_633_nm": 0.04, "colour_CIELAB": {"L*": 74, "a*": 4, "b*": 20, "C*": 21}, "sunlight_absorbed_by_an_opaque_piece_percent": 54, "daylight_through_a_10_nm_film_percent": 40, "width_of_hyperbolic_range_eV": 0.0, "absorption_of_a_small_sphere_in_water_um2_per_um3": {"400 to 700 nm": 21, "700 to 1350 nm": 7.8}, "mean_interband_ε2_from_800_to_2500_nm": 12}, "ground_state": {"method": "r²SCAN", "program": "dft", "energy_above_hull_meV_per_atom": 25, "magnetic_order": "none"}, "notes_on_the_results": {"notes": ["The free electrons' plasma energy is 3.55 eV (4.2 across c and 1.4 along c). The plasmon is given for light polarised across c, where the crystal conducts best. That polarisation's ε₁ first rises through zero at 1.25 eV, but with an ε₂ of 7.2 that is too damped to count as a plasmon. The lowest zero that is sharp, or has little loss, is the plasmon at 11.07 eV. By axis, the lowest plasmons are: none under 8 eV (a zero at 1.25 eV is too damped) across c and 6.11 eV (a zero at 0.13 eV is too damped) along c.", "Up to 8 eV, the mean ε₂ of the transitions between bands has local peaks of 19 at 1.9 eV, 8.6 at 3.1 eV, 10 at 4.2 eV and 9.5 at 4.8 eV. For light polarised across c, the ε₂ of the transitions between bands is already over 1 at 0.3 eV, the lowest energy that is looked at, so no onset is given. A clear window, in which it stays under 1 just above the plasmon, is looked for only where the plasmon lies under 5 eV.", "At 633 nm, by axis, ε is −2.5 + 15i across c and 2.8 + 24i along c. Depending on the polarisation, it reflects 53% across c and 55% along c, a contrast of 2 points.", "Between 0.5 and 5 eV, a small sphere of it in water absorbs with its most prominent peak at 4.48 eV, where its cross-section for each volume is 50 μm² per μm³ and ε is −0.38 + 7.4i for the polarisation that absorbs most. The sphere's plasmon needs ε₁ near −3.5 and a small ε₂.", "From 6.11 eV to 6.69 eV, ε₁ is negative for one polarisation and positive for another, and that is the widest of several such stretches. But to count as hyperbolic it has to be larger in size than ε₂ in both, and no such range is 0.05 eV wide. Within that stretch it comes nearest at 6.32 eV, where ε is −2.5 + 6.7i across c and 1.3 + 5.1i along c."]}, "run_times": {"this_property": ["r²SCAN single point with independent-particle optics (6 atoms, 384 k-points, 192-point k-mesh for the optics, 118 bands, k·p interpolation between the k-points): 50 s on 4 vCPUs (AMD EPYC)."]}}